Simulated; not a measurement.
{"formula": "Hf2Fe2Ge2C", "space_group": "C2/m", "property": "magnetocrystalline anisotropy and orbital moments", "method": {"name": "r²SCAN with spin–orbit coupling, in the projected form, by second variation, summed by tetrahedra", "program": "dft", "known_error": "On 20 ferromagnetic metals in our tests, given their measured structures and orders, it had the measured easy direction for 16 and the anisotropy constant within a factor of two for 10, but another order can reverse its sign. r²SCAN has no unique form for spins that can tilt. On 60 random magnets with small cells, in the DFT code but with smearing, older PAW data and coarser k-meshes, the spin–orbit part in its multicollinear form, which we trust less, differed from the projected form's by a median of 21%, and had the other sign for 6. In the projected form, second variation came within 10% of self-consistent runs for 56 of the 58 of those that had both."}, "notes": ["With so heavy an element, second variation can be a third off a self-consistent result.", "The anisotropy is for 0 K, and includes the dipolar energy. We haven't tested the orbital moments against measurements.", "The remaining notes are on the crystal's structure and ground state.", "r²SCAN puts the magnetic metals Cr, Fe and Co too low in energy beside many of their compounds, so one that has been made can seem unstable, most of all where that element is among its competing phases.", "r²SCAN can give a metal moments that are too large, or that the real one lacks, and can choose the wrong order."], "structure": {"cell": {"a": 10.242, "b": 3.561, "c": 6.592, "beta": 122.92}, "sites": [["Hf", "4i", 0.4408, 0, 0.724], ["Fe", "4i", 0.2057, 0, 0.0826], ["Ge", "4i", 0.1437, 0, 0.6548], ["C", "2a", 0, 0, 0]], "relaxed_in": "r²SCAN", "starting_structure": "a calculated one from the Alexandria database"}, "values": {"anisotropy_constant_MJ_per_m3": 1.07, "anisotropy_energy_meV_per_magnetic_atom": 0.34, "easy_axis": "b", "hard_axis": "[−0.38 0 1]", "direction_is_clear_of_the_k_point_error": true, "orbital_moments_μB": {"spins along b": {"Hf": -0.003, "Fe": 0.087, "Ge": 0.002}, "spins along [304]": {"Hf": 0.001, "Fe": 0.08, "Ge": 0.003}}}, "ground_state": {"method": "r²SCAN", "program": "dft", "energy_above_hull_meV_per_atom": 129, "magnetic_order": "antiferromagnetic"}, "notes_on_the_results": {"notes": ["In the calculated order, spins are parallel out to 3.56 Å, and opposed in all of the Fe–Fe pairs at 3.74 Å and in all at 5.16 Å. The real crystal's pattern can be another.", "Spin–orbit coupling is added to the collinear state by second variation. In r²SCAN the spin moments within atomic spheres are Fe ±2.26 μB.", "The easiest direction is b. Spins along [304] cost 0.336 meV per magnetic atom more, and along [−0.38 0 1], the hardest, 0.397. The barrier between the first two is K = 1.07 MJ/m³, to within about 0.04 from the k-points and how they are summed.", "In meV per magnetic atom, the energy along [304] less that along b is made of +0.268 from spin–orbit coupling in second variation with smearing, −0.001 from removing the smearing and +0.069 from the dipolar fields between the atoms (without a sample's shape). Half the change in each element's spin–orbit energy is Hf +0.285, Fe −0.004, Ge −0.007, C +0.003. That splits what two elements cause together equally between them, and would add up to the first part if second order were exact.", "Orbital moments are means over a site's atoms, projected on orthogonalised (Löwdin) atomic orbitals, in second variation, and positive where parallel to the atom's spin.", "The dipolar part is summed over the spin density of the run without spin–orbit coupling. It leaves out each atom's field on itself, taking an atom to be all the points that lie nearest to it.", "In its projected form, r²SCAN sees the spin density only along the direction that is being tested, so a tilt of the spins away from that direction has no exchange field.", "The finest k-mesh has 1,728 points. The directions' energies are summed on it by tetrahedra, which have no smearing but converge more slowly with the k-mesh. The density, the spin and orbital moments and the elements' shares have a Gaussian smearing of 0.1 eV. The PAW data and the cutoff, of 561 eV, are the defaults of the DFT code."]}, "run_times": {"this_property": ["r²SCAN single point (14 atoms, 216 k-points, spin-polarised): 33 s on 8 vCPUs (Intel Xeon).", "NumPy and SciPy, dipolar sum over the spin density: 4 s on 8 vCPUs (Intel Xeon).", "r²SCAN single point with force-theorem magnetic anisotropy, continued from the converged state (14 atoms, 216 k-points, 1,728-point k-mesh for the non-self-consistent bands, spin-polarised): 9.2 min on 8 vCPUs (Intel Xeon).", "Together these used 78 vCPU-minutes."]}}